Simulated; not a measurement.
{"formula": "Y4GaCSb", "space_group": "Cmcm", "property": "electric field gradients and quadrupole couplings", "method": {"name": "r²SCAN", "program": "dft", "known_error": "In our tests on 74 crystals, 83 quadrupole couplings of various elements lay typically 10% from the measured ones, and within 25% four times in five, though small ones can be far off."}, "notes": ["The gradients are for atoms at rest. Vzz is the tensor's principal value of largest size. A coupling is the size of eQVzz/h, for the isotope's tabulated quadrupole moment Q (Stone, IAEA, INDC(NDS)-0833, 2021). A site's number counts its element's sites in the structure's order.", "Spin–orbit coupling is left out, which can move the gradients at and beside Sb. In our tests it moved some heavy elements' by next to nothing, and Bi's in Bi₂Se₃ by over half."], "caution": "Some of these results are doubtful; see the notes after them.", "structure": {"cell": {"a": 6.717, "b": 15.567, "c": 6.722}, "sites": [["Y", "4c", 0, 0.0817, 0.25], ["Y", "4c", 0, 0.4087, 0.25], ["Y", "8d", 0.25, 0.25, 0], ["Ga", "4c", 0, 0.8845, 0.25], ["C", "4c", 0, 0.2508, 0.25], ["Sb", "4c", 0, 0.6083, 0.25]], "relaxed_in": "r²SCAN", "starting_structure": "a calculated one from the Alexandria database"}, "values": {"sites": {"Y1": {"Vzz_1e21_V_per_m2": -10.8, "asymmetry": 0.45}, "Y2": {"Vzz_1e21_V_per_m2": -12.3, "asymmetry": 0.45}, "Y3": {"Vzz_1e21_V_per_m2": -24.7, "asymmetry": 0.26}, "Ga": {"Vzz_1e21_V_per_m2": -3.21, "asymmetry": 0.02, "isotope": "69Ga", "quadrupole_coupling_size_MHz": 13.3, "highest_NQR_line_MHz": 6.63}, "C": {"Vzz_1e21_V_per_m2": 1.12, "asymmetry": 0.13}, "Sb": {"Vzz_1e21_V_per_m2": -9.95, "asymmetry": 0.09, "Vzz_axis": "along b (towards a neighbouring Y)", "isotope": "121Sb", "quadrupole_coupling_size_MHz": 131, "highest_NQR_line_MHz": 39.1}}}, "ground_state": {"method": "r²SCAN", "program": "dft", "energy_above_hull_meV_per_atom": 28, "magnetic_order": "none"}, "notes_on_the_results": {"notes": ["By Löwdin's projections, Sb's p orbital along the axis of Vzz holds 1.37 electrons, and the two across it 1.31 each on average. These counts move charge from anions to cations, so they compare only between sites with like neighbours, and to about 0.03 electron. In our tests an imbalance of under 0.2 electron followed the gradient poorly.", "At Y1, Y2, Y3, Ga and C, a coarser mesh of k-points may change the gradient by up to a quarter, or by 0.04 × 10²¹ V/m² where it is small."]}, "run_times": {"this_property": ["r²SCAN single point with electric field gradients, 2 runs (14 atoms): 13 s (288 k-points) and 21 s (560 k-points) on 16 vCPUs (AMD EPYC).", "r²SCAN single point (14 atoms, 288 k-points): 21 s on 16 vCPUs (AMD EPYC).", "Together these used 15 vCPU-minutes."]}}